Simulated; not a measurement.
{"formula": "CsAlSiO4", "space_group": "Pna2_1", "property": "phonon spectrum", "method": {"name": "harmonic phonons by finite displacements in r²SCAN", "program": "The DFT code for the forces and phonopy 4.13 for the interpolation, with our own scripts for the force constants and sums", "known_error": "In our tests of r²SCAN on insulators without moments, the highest optical frequency at Γ, without any longitudinal shift, was typically 1.3% from the measured one (91 crystals) and the entropy at 298 K 1.2% (62), with nine in ten within about 6 and 4%, but one soft polar mode was 30% too low."}, "notes": ["The force constants are from frozen waves at 8 distinct wavevectors, on a superlattice that is at least 10 Å across.", "The LO–TO splitting is from Born charges and ε∞ found by perturbation theory with r²SCAN.", "The optical frequencies at Γ are without the shift of the longitudinal modes.", "The sums over the modes are given whether or not the crystal survives to each temperature, and leave out anharmonicity and thermal expansion.", "An instability between the calculated wavevectors could be missed, as could a weak one to a uniform strain.", "The Debye temperature is that of a Debye spectrum with the same mean frequency, and can lie far from the usual one, which rests on the sound waves.", "The dispersion's lines are in the reciprocal axes of the conventional cell, and run from Γ up to the wave that doubles the primitive cell. A point with * is interpolated, which is least sure for the lowest branches, and can make a real mode imaginary. At ζ = 0 the longitudinal modes have their shift for that direction.", "Wavevectors q are in the reciprocal axes of the conventional cell.", "The remaining notes are on the crystal's structure and ground state.", "The gap in r²SCAN is typically 20 to 30% too narrow, by our tests."], "values": {"has_imaginary_modes": false, "highest_frequency_cm-1": 1163, "optical_frequencies_at_gamma_cm-1": [45, 45, 49, 53, 56, 57, 58, 60, 62, 64, 69, 72, 75, 78, 81, 100, 103, 106, 113, 126, 140, 149, 162, 189, 196, 220, 222, 231, 253, 255, 269, 286, 310, 323, 328, 341, 344, 351, 354, 373, 377, 382, 384, 390, 408, 420, 423, 426, 442, 442, 448, 528, 542, 589, 594, 600, 663, 664, 667, 673, 676, 678, 682, 722, 751, 961, 961, 961, 961, 978, 986, 1006, 1029, 1035, 1045, 1057, 1061, 1070, 1117, 1124, 1127], "highest_longitudinal_frequency_at_gamma_cm-1": 1163, "frequencies_at_zone_boundary_cm-1": {"q = (0, 1/2, 1/2)": [33, 33, 44, 44, 49, 49, 52, 52, 56, 56, 62, 62, 69, 69, 77, 77, 94, 94, 136, 136, 167, 167, 180, 180, 203, 203, 219, 219, 253, 253, 260, 260, 286, 286, 300, 300, 315, 315, 323, 323, 343, 343, 354, 354, 390, 390, 407, 407, 425, 425, 430, 430, 454, 454, 523, 523, 562, 562, 622, 622, 670, 670, 675, 675, 700, 700, 712, 712, 976, 976, 980, 980, 997, 997, 1028, 1028, 1039, 1039, 1079, 1079, 1096, 1096, 1117, 1117], "q = (0, 1/2, 0)": [37, 37, 45, 45, 50, 50, 54, 54, 63, 63, 67, 67, 79, 79, 90, 90, 96, 96, 104, 104, 139, 139, 142, 142, 162, 162, 194, 194, 204, 204, 225, 225, 240, 240, 270, 270, 336, 336, 344, 344, 357, 357, 374, 374, 384, 384, 413, 413, 417, 417, 440, 440, 472, 472, 539, 539, 583, 583, 639, 639, 664, 664, 676, 676, 680, 680, 737, 737, 961, 961, 961, 961, 992, 992, 1027, 1027, 1040, 1040, 1066, 1066, 1114, 1114, 1127, 1127], "q = (1/2, 0, 0)": [38, 38, 41, 41, 51, 51, 53, 53, 58, 58, 62, 62, 71, 71, 77, 77, 85, 85, 100, 100, 111, 111, 133, 133, 148, 148, 182, 182, 211, 211, 258, 258, 260, 260, 305, 305, 324, 324, 334, 334, 364, 364, 370, 370, 385, 385, 411, 411, 419, 419, 423, 423, 445, 445, 554, 554, 597, 597, 637, 637, 668, 668, 675, 675, 680, 680, 734, 734, 960, 960, 961, 961, 982, 982, 1016, 1016, 1052, 1052, 1062, 1062, 1098, 1098, 1149, 1149], "q = (1/2, 1/2, 0)": [41, 41, 44, 44, 50, 50, 54, 54, 62, 62, 68, 68, 75, 75, 77, 77, 105, 105, 108, 108, 140, 140, 151, 151, 162, 162, 188, 188, 198, 198, 216, 216, 237, 237, 287, 287, 336, 336, 338, 338, 363, 363, 371, 371, 387, 387, 409, 409, 418, 418, 442, 442, 445, 445, 557, 557, 604, 604, 632, 632, 663, 663, 677, 677, 678, 678, 728, 728, 960, 960, 961, 961, 999, 999, 1004, 1004, 1053, 1053, 1062, 1062, 1096, 1096, 1150, 1150], "q = (1/2, 1/2, 1/2)": [43, 43, 44, 44, 52, 52, 53, 53, 58, 58, 59, 59, 74, 74, 75, 75, 109, 109, 109, 109, 173, 173, 174, 174, 205, 205, 211, 211, 252, 252, 264, 264, 288, 288, 299, 299, 316, 316, 317, 317, 358, 358, 361, 361, 387, 387, 388, 388, 428, 428, 430, 430, 481, 481, 484, 484, 604, 604, 607, 607, 673, 673, 675, 675, 698, 698, 699, 699, 976, 976, 980, 980, 1004, 1004, 1005, 1005, 1064, 1064, 1065, 1065, 1108, 1108, 1110, 1110], "q = (0, 0, 1/2)": [48, 48, 52, 52, 53, 53, 57, 57, 62, 62, 66, 66, 87, 87, 109, 109, 149, 149, 156, 156, 161, 161, 173, 173, 199, 199, 201, 201, 217, 217, 230, 230, 286, 286, 290, 290, 315, 315, 324, 324, 343, 343, 364, 364, 404, 404, 409, 409, 424, 424, 432, 432, 472, 472, 515, 515, 548, 548, 617, 617, 674, 674, 677, 677, 705, 705, 710, 710, 977, 977, 979, 979, 996, 996, 1032, 1032, 1043, 1043, 1075, 1075, 1096, 1096, 1114, 1114], "q = (1/2, 0, 1/2)": [51, 51, 51, 51, 58, 58, 58, 58, 62, 62, 62, 62, 99, 99, 99, 99, 152, 152, 152, 152, 170, 170, 170, 170, 191, 191, 191, 191, 223, 223, 223, 223, 290, 290, 290, 290, 320, 320, 320, 320, 356, 356, 356, 356, 403, 403, 403, 403, 431, 431, 431, 431, 486, 486, 486, 486, 592, 592, 592, 592, 680, 680, 680, 680, 700, 700, 700, 700, 978, 978, 978, 978, 1006, 1006, 1006, 1006, 1065, 1065, 1065, 1065, 1108, 1108, 1108, 1108]}, "dispersion_cm-1": {"(ζ, 0, 0)": {"ζ = 0": [0, 0, 0, 45, 45, 49, 53, 56, 57, 58, 60, 62, 64, 69, 75, 78, 81, 89, 100, 103, 113, 113, 126, 140, 149, 162, 189, 196, 220, 222, 231, 253, 255, 269, 289, 310, 323, 328, 343, 344, 351, 354, 373, 382, 384, 390, 391, 408, 420, 423, 426, 442, 442, 448, 528, 551, 589, 600, 632, 664, 665, 667, 673, 676, 678, 682, 722, 751, 961, 961, 961, 961, 978, 986, 1006, 1035, 1037, 1057, 1061, 1070, 1081, 1117, 1124, 1163], "ζ = 1/4*": [22, 28, 33, 42, 44, 51, 53, 54, 55, 57, 61, 63, 70, 72, 74, 75, 85, 89, 97, 105, 111, 112, 125, 139, 148, 167, 172, 200, 201, 222, 245, 256, 257, 267, 295, 309, 323, 326, 335, 342, 354, 361, 372, 377, 384, 388, 397, 411, 421, 423, 425, 431, 443, 448, 543, 552, 584, 614, 621, 656, 666, 668, 674, 676, 679, 681, 725, 746, 960, 960, 961, 961, 979, 985, 1009, 1026, 1045, 1056, 1060, 1067, 1087, 1109, 1135, 1159], "ζ = 1/2": [38, 38, 41, 41, 51, 51, 53, 53, 58, 58, 62, 62, 71, 71, 77, 77, 85, 85, 100, 100, 111, 111, 133, 133, 148, 148, 182, 182, 211, 211, 258, 258, 260, 260, 305, 305, 324, 324, 334, 334, 364, 364, 370, 370, 385, 385, 411, 411, 419, 419, 423, 423, 445, 445, 554, 554, 597, 597, 637, 637, 668, 668, 675, 675, 680, 680, 734, 734, 960, 960, 961, 961, 982, 982, 1016, 1016, 1052, 1052, 1062, 1062, 1098, 1098, 1149, 1149]}, "(0, ζ, 0)": {"ζ = 0": [0, 0, 0, 45, 45, 49, 54, 56, 57, 58, 60, 62, 64, 69, 72, 75, 78, 100, 101, 103, 106, 113, 127, 140, 149, 162, 189, 196, 220, 222, 231, 253, 255, 269, 286, 310, 323, 328, 341, 344, 351, 354, 373, 377, 382, 384, 392, 408, 423, 426, 441, 442, 442, 486, 532, 542, 589, 594, 601, 663, 664, 668, 673, 678, 678, 682, 722, 751, 961, 961, 961, 961, 978, 1006, 1023, 1029, 1035, 1045, 1061, 1070, 1112, 1117, 1126, 1127], "ζ = 1/4*": [25, 28, 44, 45, 49, 52, 54, 54, 55, 59, 62, 64, 73, 77, 82, 82, 83, 93, 105, 109, 114, 136, 139, 140, 146, 155, 182, 206, 207, 230, 235, 237, 237, 249, 273, 303, 326, 332, 342, 346, 352, 355, 369, 380, 384, 387, 398, 411, 421, 424, 440, 441, 454, 483, 534, 542, 579, 595, 614, 659, 664, 666, 674, 677, 679, 681, 726, 747, 961, 961, 961, 961, 982, 1002, 1024, 1028, 1037, 1044, 1062, 1069, 1113, 1116, 1127, 1127], "ζ = 1/2": [37, 37, 45, 45, 50, 50, 54, 54, 63, 63, 67, 67, 79, 79, 90, 90, 96, 96, 104, 104, 139, 139, 142, 142, 162, 162, 194, 194, 204, 204, 225, 225, 240, 240, 270, 270, 336, 336, 344, 344, 357, 357, 374, 374, 384, 384, 413, 413, 417, 417, 440, 440, 472, 472, 539, 539, 583, 583, 639, 639, 664, 664, 676, 676, 680, 680, 737, 737, 961, 961, 961, 961, 992, 992, 1027, 1027, 1040, 1040, 1066, 1066, 1114, 1114, 1127, 1127]}, "(0, 0, ζ)": {"ζ = 0": [0, 0, 0, 45, 45, 49, 53, 56, 58, 58, 60, 62, 64, 69, 72, 78, 81, 91, 103, 105, 106, 113, 126, 140, 149, 162, 189, 196, 220, 222, 236, 253, 255, 269, 286, 310, 323, 328, 341, 346, 351, 354, 374, 377, 382, 387, 390, 408, 420, 423, 442, 442, 448, 482, 528, 542, 589, 594, 600, 663, 664, 667, 676, 677, 678, 682, 722, 751, 961, 961, 961, 977, 986, 1006, 1029, 1035, 1045, 1056, 1057, 1062, 1070, 1117, 1124, 1127], "ζ = 1/4*": [38, 44, 46, 50, 53, 55, 55, 61, 62, 62, 63, 65, 74, 85, 88, 90, 103, 110, 117, 151, 152, 166, 166, 172, 174, 185, 192, 208, 220, 222, 225, 240, 244, 263, 264, 274, 321, 329, 334, 341, 345, 360, 378, 385, 393, 396, 397, 406, 413, 415, 443, 448, 472, 477, 506, 524, 565, 579, 590, 656, 664, 667, 671, 684, 688, 705, 717, 733, 969, 969, 973, 979, 987, 1004, 1029, 1035, 1041, 1050, 1065, 1073, 1074, 1115, 1117, 1120], "ζ = 1/2": [48, 48, 52, 52, 53, 53, 57, 57, 62, 62, 66, 66, 87, 87, 109, 109, 149, 149, 156, 156, 161, 161, 173, 173, 199, 199, 201, 201, 217, 217, 230, 230, 286, 286, 290, 290, 315, 315, 324, 324, 343, 343, 364, 364, 404, 404, 409, 409, 424, 424, 432, 432, 472, 472, 515, 515, 548, 548, 617, 617, 674, 674, 677, 677, 705, 705, 710, 710, 977, 977, 979, 979, 996, 996, 1032, 1032, 1043, 1043, 1075, 1075, 1096, 1096, 1114, 1114]}}, "density_of_states": {"bin_width_cm-1": 100, "percent_of_modes": [19, 13, 11, 12, 9, 4, 9, 3, 0, 7, 9, 4]}, "mean_frequency_cm-1": 445, "mean_frequency_by_element_cm-1": {"Cs": 59, "Al": 499, "Si": 605, "O": 489}, "debye_temperature_of_the_mean_frequency_K": 854, "widest_gap_cm-1": 209, "branch_groups": [{"branches": 68, "range_cm-1": [0, 751], "kinetic_energy_percent": {"O": 53, "Cs": 18, "Al": 17, "Si": 13}}, {"branches": 16, "range_cm-1": [960, 1163], "kinetic_energy_percent": {"O": 76, "Si": 19}}], "zero_point_energy_meV_per_atom": 82.8, "vibrational_free_energy_meV_per_atom": {"50 K": 82, "100 K": 79, "200 K": 67, "298 K": 49, "600 K": -41, "1000 K": -213}, "vibrational_entropy_J_per_K_mol_atoms": {"50 K": 3.2, "100 K": 7.6, "200 K": 15.2, "298 K": 21.4, "600 K": 35.1, "1000 K": 46.8}, "isochoric_heat_capacity_J_per_K_mol_atoms": {"50 K": 4.7, "100 K": 8.5, "200 K": 13.7, "298 K": 17.0, "600 K": 21.9, "1000 K": 23.7}, "isochoric_specific_heat_at_298_K_J_per_g_K": 0.473, "mean_on_site_force_constant_N_per_m": {"Cs": 31, "Al": 483, "Si": 773, "O": 342}, "rms_displacement_along_one_axis_at_298_K_Å": {"Cs": 0.136, "Al": 0.081, "Si": 0.079, "O": 0.121}, "rms_displacement_along_one_axis_at_0_K_Å": {"Cs": 0.048, "Al": 0.044, "Si": 0.042, "O": 0.064}, "rms_displacement_by_axis_at_298_K_Å": {"Cs": {"a": 0.132, "b": 0.136, "c": 0.138}, "Al": {"a": 0.084, "b": 0.082, "c": 0.077}, "Si": {"a": 0.083, "b": 0.08, "c": 0.075}, "O": {"a": 0.118, "b": 0.129, "c": 0.116}}}, "structure": {"cell": {"a": 8.938, "b": 9.445, "c": 5.435}, "sites": [["Cs", "4a", 0.0007, 0.2017, 0], ["Al", "4a", 0.1833, 0.5842, -0.0087], ["Si", "4a", 0.19, 0.4154, 0.491], ["O", "4a", 0.0099, 0.4116, 0.4908], ["O", "4a", 0.2483, 1.0132, 0.7661], ["O", "4a", 0.2474, 0.7563, 0.9552], ["O", "4a", 0.2481, 0.9808, 0.2486]], "relaxed_in": "r²SCAN", "starting_structure": "a measured one from the Crystallography Open Database"}, "ground_state": {"method": "r²SCAN", "program": "dft", "energy_above_hull_meV_per_atom": 0, "magnetic_order": "none"}, "notes_on_the_results": {"notes": ["The zone's boundary is listed only where a wave doubles the cell. The softest mode there has 49% of its kinetic energy on O, 29% on Cs, 11% on Si and 10% on Al. O moves furthest."]}, "run_times": {"this_property": ["r²SCAN single point (28 atoms, 32 k-points): 28 s on 4 vCPUs (AMD EPYC).", "r²SCAN single point, 190 runs: from 9 s (28 atoms, 32 k-points) to 23 s (56 atoms, 16 k-points) on 16 vCPUs (AMD EPYC), summing to 54 min.", "r²SCAN DFPT permittivity and Born charges with their ground state (28 atoms, 24 k-points, further k-points of its own for the field's response): 26 s on 16 vCPUs (AMD EPYC).", "phonopy, phonon spectrum and thermal properties from given force constants (28 atoms): 5 s on 4 vCPUs (AMD EPYC).", "phonopy, phonon density of states from given force constants (28 atoms): 2 s on 4 vCPUs (AMD EPYC).", "phonopy, phonon dispersion from given force constants (28 atoms): 3 s on 4 vCPUs (AMD EPYC).", "Together these used 14 vCPU-hours."]}}